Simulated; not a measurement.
{"material": "amorphous SiO₂/largely crystalline HfO₂ with an oxide layer of 75% Ge and 25% Pr", "family": "dipole layers between amorphous silica and largely crystalline hafnia", "design": {"dopant": "Ge", "codopant": "Pr", "share": 25}, "added_cations_1e14_per_cm2": {"Ge": 5.44, "Pr": 1.81}, "method": "Learned potentials made this structure. NEP89 quenched the two films, and PET-MAD relaxed them, and then, with every mass set to 25 u, melted the middle of the stack at 5000 K, held it at 3200 K for 4.5 ps, cooled it to 1400 K in 9 ps and then to 100 K, and relaxed it. r²SCAN in our DFT code at 500 eV (PAW, Γ point, dipole correction) then relaxed it for up to 12 steps, towards 0.12 eV/Å. Atoms tagged 0 stayed where the potentials put them, and those tagged 2 moved as one body. The undoped stacks' and crystalline oxides' values were calculated beforehand in our DFT code, with the same PAW files. A threshold shift is the vacuum step of a blank, which is the same stack with a layer of HfO₂, less this stack's. The learned potential is poor for open 4f shells, so it melted La in place of Pr, and only the DFT relaxation tells the two apart. There Pr is trivalent, with its 4f electrons held in the core, so their levels are left out of the gap.", "check_against_measurements": "This method missed its check: for six elements, differences between mean shifts were 0.32 V off, where 0.25 was allowed and predicting no change gives 0.44. That supports a large change's direction, and not its size. The other quantities are unchecked. No measured shift was compared for Ge. No measured shift was compared for Pr.", "limits": "There is no silicon channel, gate metal or fixed charge, and the layer was put at the interface by hand. The potentials have no explicit long-range electrostatics. PET-MAD's energies favour large dipoles more than r²SCAN's do, so it probably exaggerates differences between layers. The slab's free faces can set its gap. The melt's height is fixed by an assumed volume for each oxide, which the added thickness mostly repeats.", "note": "This is one small glass. Its step scatters from glass to glass by 0.6 to 1.2 V, depending on the layer, so only the mean of many is a prediction. A state's shares are as our DFT code divides it among the atoms, and another division would give other shares.", "caution": "Some of these results are doubtful; see the notes after them.", "zero_of_the_shifts": "The blank only adds HfO₂ to HfO₂, which should shift nothing, yet its vacuum step lies 0.26 ± 0.05 V from that of the stack with no layer, for an unknown cause. So the zero of these shifts is unsure by about that much, and those from the blank were mostly more negative than the measured ones. This layer's mean shift is negative from the blank and positive from the stack with no layer, so the calculation doesn't show which way it moves a threshold.", "threshold_shift_of_all_cells_V": {"mean": -0.194, "standard_error": 0.071, "cells": 126, "mean_from_the_stack_with_no_layer": 0.079}, "r2SCAN": {"vacuum_step_hafnia_less_silica_eV": 0.033, "slab_gap_eV": 2.809, "highest_filled_state_shares": {"O": 0.95, "Si": 0.0, "Hf": 0.05, "Ge": 0.0, "Pr": 0.0}, "lowest_empty_state_shares": {"O": 0.55, "Si": 0.05, "Hf": 0.03, "Ge": 0.36, "Pr": 0.01}, "threshold_shift_V": -1.415, "largest_force_left_eV_per_angstrom": 0.075, "dopants": {"Ge": {"effective_coordination_number": 3.85, "oxygen_bond_angstrom": 1.753, "share_of_its_oxygens_on_Si": 0.22, "share_of_its_oxygens_on_Hf": 0.7}, "Pr": {"effective_coordination_number": 5.11, "oxygen_bond_angstrom": 2.377, "share_of_its_oxygens_on_Si": 0.33, "share_of_its_oxygens_on_Hf": 0.44}}, "Si_O_Si_bridges": 44, "oxygens_on_one_Si": 8, "O_O_bonds": 0}, "structure_from_the_learned_potentials": {"cell_angstrom": [10.5, 10.5, 29.0], "elements": "O O O O O O O O Si O Si O O O Si O Si O O Si O Si O O Si Si Si O O O Si O O O Si O Si O O O Si O O O O O O O O Si Si Si Si O Si O O O O Si O O Si O Si O Si O O O Si Si Hf O O Hf Hf O O O O Hf O O O O O Hf O Hf O O O O Hf O O Hf O Hf O Hf O O O O O O Hf O O O O Hf Hf Hf O Hf O O Hf O O O Hf O Hf O O O Hf Hf O O Hf O Hf O O O Hf O Hf O O Ge O O Pr O Ge O Ge O O Ge O O O O Ge O O O O Pr Ge", "tags": "00101010110110110010100000011110010101010110100010100010111100111010101121212222121221211112112121121212221122221211212211212212212211211112121111111111111111111111111", "positions_angstrom": [[5.346, 7.885, 5.401], [6.791, 5.822, 5.801], [8.041, 9.706, 10.347], [0.037, 2.566, 6.617], [6.041, 6.054, 11.802], [3.437, 4.273, 8.036], [8.578, 5.131, 12.121], [1.665, 0.792, 5.648], [5.476, 7.52, 11.572], [7.789, 1.777, 10.221], [1.586, 2.216, 6.411], [7.295, 4.986, 9.802], [1.514, 9.39, 10.172], [2.336, 8.826, 7.147], [8.281, 0.516, 9.343], [1.808, 3.872, 9.711], [7.77, 0.373, 6.249], [4.191, 5.452, 5.777], [6.573, 3.52, 11.851], [1.474, 7.513, 7.623], [5.676, 1.179, 11.641], [8.383, 5.905, 6.071], [7.542, 0.557, 7.845], [5.347, 9.317, 7.597], [9.937, 8.491, 5.861], [5.214, 8.133, 8.712], [2.143, 9.734, 5.786], [3.816, 7.713, 11.598], [5.66, 8.296, 13.032], [3.709, 8.429, 9.274], [0.493, 0.102, 10.509], [5.153, 6.782, 7.796], [8.458, 3.424, 7.936], [3.268, 2.217, 12.276], [2.932, 2.97, 8.85], [3.661, 10.338, 11.149], [5.375, 6.476, 6.199], [7.197, 7.51, 15.155], [8.534, 5.994, 7.696], [2.024, 8.715, 12.768], [9.028, 3.075, 6.438], [8.004, 1.569, 12.92], [9.962, 4.916, 9.519], [8.937, 9.77, 5.95], [9.452, 7.574, 11.11], [9.098, 7.178, 5.324], [3.725, 9.862, 5.345], [1.899, 6.135, 6.844], [9.944, 0.418, 9.312], [8.52, 4.809, 8.806], [6.953, 8.706, 14.109], [2.922, 4.879, 6.605], [5.168, 9.394, 5.968], [10.449, 7.977, 7.315], [8.839, 8.987, 11.563], [0.84, 8.941, 5.082], [6.045, 8.023, 10.119], [1.141, 1.466, 11.026], [10.186, 9.989, 11.92], [1.645, 2.192, 12.42], [6.382, 10.398, 5.535], [2.355, 1.893, 7.797], [3.037, 8.947, 10.641], [3.979, 2.178, 9.783], [7.088, 1.981, 11.705], [8.192, 1.866, 5.741], [4.154, 1.385, 11.203], [2.261, 3.598, 5.813], [1.462, 6.739, 9.101], [8.988, 4.465, 5.586], [1.011, 5.312, 9.826], [7.145, 4.938, 11.411], [3.833, 2.526, 23.493], [9.331, 6.547, 18.75], [2.544, 4.279, 23.863], [7.853, 5.882, 19.826], [1.167, 4.278, 22.393], [0.045, 9.528, 22.097], [7.825, 6.021, 21.903], [7.819, 9.523, 21.902], [8.103, 9.19, 18.209], [3.829, 9.526, 23.494], [6.488, 0.766, 20.23], [5.298, 6.027, 22.096], [4.984, 7.776, 23.914], [6.456, 4.3, 20.211], [2.571, 9.526, 21.911], [7.887, 7.428, 17.046], [3.956, 5.866, 13.941], [10.406, 4.778, 18.243], [0.572, 9.588, 18.243], [7.789, 7.775, 23.855], [5.974, 2.691, 18.124], [6.971, 5.793, 17.966], [1.166, 7.779, 22.395], [4.401, 5.022, 16.618], [2.538, 0.776, 23.865], [2.421, 9.644, 19.65], [1.693, 7.827, 20.23], [3.835, 6.026, 23.491], [3.54, 3.98, 19.304], [6.418, 4.277, 22.388], [3.354, 1.224, 18.865], [10.23, 7.779, 23.918], [4.985, 4.276, 23.916], [2.541, 7.779, 23.867], [0.941, 2.927, 18.093], [1.458, 6.217, 18.0], [9.078, 9.526, 23.486], [2.575, 6.03, 21.91], [0.047, 2.528, 22.097], [5.294, 9.528, 22.098], [1.172, 4.452, 20.239], [9.08, 2.527, 23.487], [5.177, 4.825, 18.419], [3.526, 7.783, 13.88], [4.981, 0.777, 23.918], [2.104, 2.614, 19.715], [7.788, 0.779, 23.851], [10.228, 0.777, 23.915], [0.139, 4.401, 14.633], [1.056, 9.489, 15.243], [7.791, 4.279, 23.864], [6.783, 7.646, 20.256], [6.411, 0.778, 22.386], [7.822, 2.535, 21.903], [6.247, 9.378, 19.414], [0.05, 6.029, 22.102], [10.232, 4.275, 23.917], [1.363, 0.777, 20.316], [1.164, 0.778, 22.393], [9.079, 6.025, 23.489], [9.733, 7.782, 16.415], [3.681, 1.891, 16.246], [6.414, 7.778, 22.385], [8.945, 1.2, 19.093], [2.55, 6.021, 19.77], [9.985, 2.579, 14.979], [4.342, 6.415, 19.204], [2.573, 2.524, 21.911], [1.078, 7.98, 16.864], [5.295, 2.528, 22.098], [7.542, 2.448, 19.726], [1.942, 4.165, 15.444], [9.78, 4.849, 16.419], [3.201, 5.361, 15.456], [9.532, 0.547, 16.522], [2.9, 9.018, 17.552], [7.926, 1.556, 15.196], [2.354, 7.001, 15.484], [9.979, 6.203, 12.109], [10.334, 6.229, 13.781], [0.989, 9.821, 13.57], [1.384, 1.009, 13.579], [0.997, 5.762, 11.379], [9.451, 10.344, 18.107], [5.464, 0.066, 17.497], [4.342, 9.293, 19.686], [8.127, 8.774, 12.956], [5.877, 8.152, 17.603], [4.595, 1.615, 17.663], [8.878, 4.03, 19.402], [6.878, 10.119, 14.808], [0.946, 3.508, 12.89], [4.348, 8.919, 15.231], [1.31, 1.562, 16.18], [4.564, 9.085, 16.945]]}, "structure_after_r2SCAN": {"cell_angstrom": [10.5, 10.5, 29.0], "elements": "O O O O O O O O Si O Si O O O Si O Si O O Si O Si O O Si Si Si O O O Si O O O Si O Si O O O Si O O O O O O O O Si Si Si Si O Si O O O O Si O O Si O Si O Si O O O Si Si Hf O O Hf Hf O O O O Hf O O O O O Hf O Hf O O O O Hf O O Hf O Hf O Hf O O O O O O Hf O O O O Hf Hf Hf O Hf O O Hf O O O Hf O Hf O O O Hf Hf O O Hf O Hf O O O Hf O Hf O O Ge O O Pr O Ge O Ge O O Ge O O O O Ge O O O O Pr Ge", "tags": "00101010110110110010100000011110010101010110100010100010111100111010101121212222121221211112112121121212221122221211212211212212212211211112121111111111111111111111111", "positions_angstrom": [[5.346, 7.885, 5.401], [6.791, 5.822, 5.801], [7.916, 9.73, 10.321], [0.037, 2.566, 6.617], [5.936, 6.01, 11.78], [3.437, 4.273, 8.036], [8.533, 5.182, 12.142], [1.665, 0.792, 5.648], [5.328, 7.468, 11.556], [7.693, 1.799, 10.178], [1.586, 2.216, 6.411], [7.296, 4.972, 9.811], [1.448, 9.39, 10.111], [2.336, 8.826, 7.147], [8.219, 0.528, 9.343], [1.808, 3.887, 9.708], [7.77, 0.373, 6.249], [4.191, 5.452, 5.777], [6.584, 3.512, 11.888], [1.474, 7.513, 7.623], [5.566, 1.218, 11.654], [8.383, 5.905, 6.071], [7.542, 0.557, 7.845], [5.347, 9.317, 7.597], [9.937, 8.491, 5.861], [5.214, 8.133, 8.712], [2.143, 9.734, 5.786], [3.666, 7.692, 11.521], [5.47, 8.272, 12.981], [3.698, 8.474, 9.227], [0.416, 0.087, 10.476], [5.153, 6.782, 7.796], [8.458, 3.424, 7.936], [3.124, 2.258, 12.246], [2.932, 2.97, 8.85], [3.567, 10.35, 11.138], [5.375, 6.476, 6.199], [6.872, 7.438, 15.059], [8.534, 5.994, 7.696], [1.842, 8.769, 12.743], [9.028, 3.075, 6.438], [7.916, 1.418, 12.836], [9.959, 4.918, 9.512], [8.937, 9.77, 5.95], [9.332, 7.604, 11.031], [9.098, 7.178, 5.324], [3.725, 9.862, 5.345], [1.899, 6.135, 6.844], [9.867, 0.403, 9.285], [8.52, 4.809, 8.806], [6.759, 8.664, 14.045], [2.922, 4.879, 6.605], [5.168, 9.394, 5.968], [10.449, 7.977, 7.315], [8.697, 8.996, 11.534], [0.84, 8.941, 5.082], [5.984, 7.982, 10.137], [1.055, 1.451, 10.985], [10.066, 9.984, 11.865], [1.491, 2.234, 12.387], [6.382, 10.398, 5.535], [2.355, 1.893, 7.797], [2.975, 8.964, 10.579], [3.957, 2.177, 9.786], [7.011, 1.953, 11.672], [8.192, 1.866, 5.741], [4.043, 1.401, 11.226], [2.261, 3.598, 5.813], [1.468, 6.744, 9.095], [8.988, 4.465, 5.586], [1.004, 5.322, 9.834], [7.104, 4.942, 11.421], [3.224, 2.643, 23.36], [8.755, 6.637, 18.582], [1.935, 4.396, 23.73], [7.299, 5.973, 19.71], [0.558, 4.394, 22.26], [-0.564, 9.645, 21.963], [7.216, 6.138, 21.769], [7.21, 9.64, 21.769], [7.627, 9.302, 18.161], [3.22, 9.643, 23.36], [5.907, 0.895, 20.108], [4.689, 6.144, 21.962], [4.375, 7.893, 23.781], [5.885, 4.416, 20.092], [1.962, 9.643, 21.777], [7.44, 7.528, 17.005], [3.584, 5.843, 13.843], [9.85, 4.846, 18.088], [0.093, 9.695, 18.134], [7.18, 7.892, 23.721], [5.428, 2.802, 18.012], [6.401, 5.907, 17.879], [0.558, 7.896, 22.262], [3.942, 4.947, 16.497], [1.93, 0.893, 23.731], [1.876, 9.759, 19.534], [1.131, 7.943, 20.083], [3.226, 6.143, 23.358], [2.989, 4.119, 19.274], [5.809, 4.394, 22.255], [2.76, 1.38, 18.628], [9.621, 7.896, 23.785], [4.376, 4.393, 23.782], [1.932, 7.896, 23.733], [0.406, 3.035, 17.936], [0.89, 6.296, 17.862], [8.469, 9.643, 23.352], [1.966, 6.147, 21.776], [-0.562, 2.645, 21.964], [4.685, 9.645, 21.965], [0.563, 4.56, 20.083], [8.471, 2.644, 23.353], [4.62, 4.945, 18.342], [3.287, 7.792, 13.816], [4.372, 0.894, 23.784], [1.546, 2.736, 19.583], [7.179, 0.896, 23.718], [9.619, 0.894, 23.782], [-0.278, 4.436, 14.503], [0.592, 9.593, 15.152], [7.182, 4.396, 23.73], [6.204, 7.736, 20.126], [5.802, 0.895, 22.252], [7.213, 2.652, 21.769], [5.729, 9.495, 19.311], [-0.559, 6.146, 21.969], [9.623, 4.392, 23.784], [0.817, 0.897, 20.176], [0.556, 0.894, 22.26], [8.47, 6.142, 23.355], [9.274, 7.941, 16.339], [3.233, 1.932, 16.02], [5.805, 7.895, 22.252], [8.414, 1.304, 19.032], [1.967, 6.129, 19.638], [9.627, 2.602, 14.823], [3.716, 6.564, 18.964], [1.964, 2.641, 21.778], [0.631, 8.068, 16.737], [4.686, 2.645, 21.964], [6.978, 2.55, 19.608], [1.473, 4.235, 15.371], [9.28, 4.908, 16.226], [2.774, 5.391, 15.344], [9.081, 0.664, 16.484], [2.407, 9.16, 17.393], [7.569, 1.581, 15.092], [2.056, 7.081, 15.42], [9.928, 6.293, 12.06], [10.243, 6.37, 13.732], [0.778, 9.886, 13.496], [1.219, 1.064, 13.543], [0.957, 5.834, 11.364], [8.966, 10.454, 18.061], [4.975, 0.192, 17.38], [3.81, 9.446, 19.517], [7.961, 8.721, 12.904], [5.42, 8.276, 17.472], [4.081, 1.727, 17.488], [8.305, 4.129, 19.239], [6.636, 10.068, 14.74], [0.709, 3.532, 12.781], [3.954, 9.06, 15.111], [0.871, 1.612, 16.104], [4.091, 9.203, 16.84]]}, "notes_on_the_results": {"known_limit": "Where our DFT code holds a lanthanide's 4f shell in the core, it uses pslibrary's PAW files with an added f projector. That projector was set by agreement with VASP, so a repeat in VASP isn't wholly independent. "}, "run_times": ["melt and quench of 2 cells with the learned potential PET-MAD, 64 runs (167 atoms): 2,354 to 7,652 s each on 4 vCPUs (AMD EPYC, Intel Xeon).", "r²SCAN relaxation in our DFT code, 128 runs (167 atoms): 115 to 1,089 s each on 16 vCPUs (AMD EPYC, Intel Xeon).", "HSE06 single point in our DFT code, 4 runs (167 atoms): 449 to 905 s each on 16 vCPUs (AMD EPYC, Intel Xeon)."]}